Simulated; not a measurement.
{"material": "amorphous Al₄₅Si₂₈Sr₂₇ oxide", "nominal_atomic_percent": {"Al": 17.96, "O": 60.08, "Si": 11.18, "Sr": 10.78}, "how_its_cells_were_made": "The learned potential PET-MAD-S 1.6 cooled 6 melts of about 100 atoms (starting temperature 3900 to 4200 K) at 86 to 93 K/ps, with its pressure corrected to DFT's, to 45% of their starting temperature, and then to 300 K in a few ps. VASP, in r²SCAN+rVV10 without spin, then relaxed each glass's atoms and volume at 0 K. Springs kept the hot anions from pairing. So fast a quench leaves more disorder than a real glass has, and the composition may really crystallise or unmix.", "cell": "Number 4 of 6. One cell's values scatter about the glass's.", "atoms_in_the_cell": {"Al": 18, "O": 60, "Si": 11, "Sr": 11}, "structure": {"method": "A learned potential's quench, last relaxed in r²SCAN+rVV10 by our DFT code.", "cubic_cell_side_angstrom": 11.207, "positions_angstrom": {"Al": [[9.48, 6.24, 9.99], [10.55, 7.94, 1.0], [5.34, 2.57, 2.88], [10.03, 0.51, 3.83], [5.13, 2.69, 11.19], [4.21, 1.74, 5.13], [8.33, 9.53, 7.71], [4.88, 4.36, 5.41], [2.34, 2.94, 6.64], [3.26, 8.74, 6.9], [7.58, 8.78, 1.19], [3.25, 0.26, 8.11], [4.04, 4.35, 8.57], [8.59, 8.72, 3.52], [10.05, 0.49, 8.8], [1.07, 10.47, 2.17], [9.72, 10.84, 0.54], [5.64, 10.51, 6.65]], "O": [[7.37, 10.6, 6.73], [8.35, 8.02, 6.86], [3.1, 7.25, 7.81], [2.31, 10.04, 7.58], [5.72, 2.96, 4.66], [9.94, 10.14, 7.97], [11.08, 3.6, 1.12], [6.67, 1.47, 2.41], [3.15, 1.39, 6.7], [3.64, 5.62, 9.76], [5.15, 3.62, 1.51], [10.6, 0.17, 10.39], [2.37, 10.78, 1.04], [10.99, 9.67, 1.17], [3.12, 8.22, 10.33], [4.61, 0.95, 0.35], [2.36, 8.3, 5.48], [9.0, 7.9, 1.88], [2.4, 4.08, 7.91], [8.18, 10.11, 0.27], [5.37, 7.37, 9.02], [2.66, 0.43, 9.76], [7.05, 9.18, 2.81], [2.34, 5.05, 1.67], [8.8, 1.89, 3.91], [8.62, 5.52, 6.44], [9.61, 3.2, 6.7], [1.45, 9.28, 3.37], [6.77, 2.35, 10.5], [4.27, 3.12, 9.76], [0.24, 6.79, 1.9], [10.08, 5.19, 8.65], [0.81, 2.93, 5.83], [7.27, 9.12, 9.07], [7.86, 6.61, 9.47], [10.49, 7.59, 10.5], [9.27, 5.29, 0.26], [2.3, 6.72, 3.58], [8.5, 3.31, 1.69], [9.59, 10.01, 4.07], [4.9, 8.96, 6.42], [5.07, 4.62, 7.15], [5.17, 5.78, 4.53], [8.36, 1.19, 8.75], [9.27, 0.74, 1.83], [2.32, 2.18, 0.6], [0.42, 0.59, 3.1], [8.7, 7.21, 4.46], [10.81, 7.22, 6.12], [0.5, 4.93, 3.71], [11.2, 1.53, 7.97], [7.82, 3.76, 8.39], [4.03, 8.55, 3.21], [9.36, 2.88, 10.38], [3.33, 3.48, 5.27], [10.35, 0.86, 5.6], [6.46, 7.94, 0.16], [3.91, 1.61, 3.37], [4.95, 11.16, 8.13], [5.32, 0.39, 5.31]], "Si": [[6.77, 7.74, 9.77], [3.74, 7.17, 9.33], [9.63, 3.73, 0.52], [2.96, 0.81, 0.12], [9.24, 7.02, 6.0], [2.62, 8.3, 3.87], [8.23, 1.86, 2.4], [1.31, 5.82, 2.62], [9.09, 4.47, 7.61], [8.02, 2.58, 9.53], [10.83, 2.1, 6.51]], "Sr": [[7.57, 1.67, 6.01], [1.17, 9.53, 9.92], [6.33, 11.11, 10.08], [4.53, 6.2, 2.22], [9.48, 5.43, 2.92], [6.08, 6.88, 6.55], [1.56, 5.86, 5.98], [1.59, 2.75, 2.83], [0.21, 9.71, 5.9], [1.75, 4.09, 10.63], [5.06, 10.62, 2.88]]}}, "density": {"method": "The volume that VASP's r²SCAN+rVV10 gave after the learned potential's quench.", "known_error": "It was 4% from the measured density (root mean square) in 45 oxide glasses and dense films.", "g_per_cm3": 3.21}, "thermal_conductivity": {"method": "Calculated by the harmonic theory of Allen and Feldman, in r²SCAN+rVV10 without spin, by our plane-wave PAW DFT code. That relaxed the cell's atoms again at its volume, to 0.003 eV/Å, and found its force constants by perturbation theory, at 500 eV and Γ. They were interpolated to 4×4×4 wavevectors, with the long-ranged forces of the Born charges. A mode's diffusivity sums its couplings to the others by the heat flux, and we gave that sum's delta function a Gaussian's standard deviation of 1.3 meV, which is four spacings of the lower half of the modes. The modes have Bose–Einstein statistics, and the structure is frozen at every temperature. Anharmonicity, the long free paths of sound waves, any electrons' heat and a film's interfaces are left out.", "known_error": "It usually reads low, and it failed its check on films. For about 55 bulk oxide glasses at room temperature, it gave a median 0.8 of the measured value, and 0.65 to 1.1 for eight in ten. About a quarter of those were measured as diffusivities, which we multiplied by our own heat capacities. For 19 oxide and nitride films the median was 0.8 too, but that range was 0.5 to 1.6, and it predicted the changes between one laboratory's films no better than assuming none. In–Zn and In–Ga–Zn oxides read 0.45 to 0.75, and no oxide of Hf or Zr could be checked. Other temperatures are nearly unchecked, and the cold values can be much lower still, as Si₃N₄'s was at 100 K.", "at_300_k_w_per_m_k": 0.77, "along_x_y_and_z_at_300_k_w_per_m_k": [0.644, 0.821, 0.845], "by_temperature_w_per_m_k": {"100 K": 0.398, "150 K": 0.544, "200 K": 0.645, "250 K": 0.717, "300 K": 0.77, "400 K": 0.84, "500 K": 0.881, "600 K": 0.908}}, "dielectric_response": {"method": "Perturbation theory in r²SCAN+rVV10 by our DFT code, on a shifted 2×2×2 mesh, with the ions' part from the harmonic modes at Γ. One soft mode can dominate that part in a cell.", "known_error": "These weren't themselves checked against measurements. In 356 oxide cells both constants were a median 2% above those of a method in VASP, whose static constant erred by about 25% against measured oxides. That one was 1.6 to 1.8 times too high for five of nine films with much La or Zr, and only 0.4 to 0.6 of the four highest measured constants, those of Nb₂O₅, SrTa₂O₆, LaLuO₃ and a bismuth borate.", "electronic_dielectric_constant": 2.59, "static_dielectric_constant": 7.54, "mean_born_charges_e": {"Al": 2.53, "O": -1.76, "Si": 3.04, "Sr": 2.43}}, "run_times": ["r²SCAN+rVV10 relaxation, perturbation theory with a field and Allen–Feldman sums in our DFT code (100 atoms): 379 s on 16 vCPUs (AMD EPYC)."]}